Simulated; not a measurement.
{"formula": "BaB4O6F2", "space_group": "P2_1/c", "property": "electric field gradients and quadrupole couplings", "method": {"name": "r²SCAN", "program": "dft", "known_error": "In our tests on 74 crystals, 83 quadrupole couplings of various elements lay typically 10% from the measured ones, and within 25% four times in five, though small ones can be far off."}, "notes": ["The gradients are for atoms at rest. Vzz is the tensor's principal value of largest size. A coupling is the size of eQVzz/h, for the isotope's tabulated quadrupole moment Q (Stone, IAEA, INDC(NDS)-0833, 2021). A site's number counts its element's sites in the structure's order.", "The remaining notes are on the crystal's structure and ground state.", "The gap in r²SCAN is typically 20 to 30% too narrow, by our tests."], "caution": "Some of these results are doubtful; see the notes after them.", "structure": {"cell": {"a": 6.647, "b": 7.743, "c": 13.03, "beta": 119.45}, "sites": [["Ba", "4e", 0.185, 0.1354, 0.2239], ["B", "4e", 0.1195, 0.2144, 0.945], ["B", "4e", 0.1939, 0.6805, 0.0222], ["B", "4e", 0.2617, 0.6813, 0.2236], ["B", "4e", 0.4629, 0.7164, 0.9369], ["O", "4e", 0.0366, 0.2032, 0.5177], ["O", "4e", 0.0568, 0.7129, 0.6781], ["O", "4e", 0.2562, 0.6838, 0.9353], ["O", "4e", 0.3332, 0.2076, 0.4604], ["O", "4e", 0.3467, 0.6631, 0.1389], ["O", "4e", 0.4543, 0.7498, 0.8317], ["F", "4e", 0.1753, 0.0369, 0.9833], ["F", "4e", 0.2066, 0.5116, 0.2498]], "relaxed_in": "r²SCAN", "starting_structure": "a calculated one from the Open Quantum Materials Database"}, "values": {"sites": {"Ba": {"Vzz_1e21_V_per_m2": 6.15, "asymmetry": 0.83, "isotope": "137Ba", "quadrupole_coupling_size_MHz": 35.1, "highest_NQR_line_MHz": 19.5}, "B1": {"Vzz_1e21_V_per_m2": 0.6, "asymmetry": 0.61, "Vzz_axis": "towards a neighbouring F", "isotope": "11B", "quadrupole_coupling_size_MHz": 0.586, "highest_NQR_line_MHz": 0.311}, "B2": {"Vzz_1e21_V_per_m2": 2.59, "asymmetry": 0.1, "Vzz_axis": "at 87° to its shortest bond (to O)", "isotope": "11B", "quadrupole_coupling_size_MHz": 2.54, "highest_NQR_line_MHz": 1.27}, "B3": {"Vzz_1e21_V_per_m2": 0.63, "asymmetry": 0.46, "Vzz_axis": "towards a neighbouring F", "isotope": "11B", "quadrupole_coupling_size_MHz": 0.614, "highest_NQR_line_MHz": 0.318}, "B4": {"Vzz_1e21_V_per_m2": 2.54, "asymmetry": 0.22, "Vzz_axis": "at 89° to its shortest bond (to O)", "isotope": "11B", "quadrupole_coupling_size_MHz": 2.49, "highest_NQR_line_MHz": 1.26}, "O1": {"Vzz_1e21_V_per_m2": 8.61, "asymmetry": 0.4, "isotope": "17O", "quadrupole_coupling_size_MHz": 5.33, "highest_NQR_line_MHz": 1.55}, "O2": {"Vzz_1e21_V_per_m2": 9.26, "asymmetry": 0.44, "isotope": "17O", "quadrupole_coupling_size_MHz": 5.73, "highest_NQR_line_MHz": 1.66}, "O3": {"Vzz_1e21_V_per_m2": 9.56, "asymmetry": 0.49, "isotope": "17O", "quadrupole_coupling_size_MHz": 5.92, "highest_NQR_line_MHz": 1.7}, "O4": {"Vzz_1e21_V_per_m2": 8.87, "asymmetry": 0.26, "isotope": "17O", "quadrupole_coupling_size_MHz": 5.49, "highest_NQR_line_MHz": 1.62}, "O5": {"Vzz_1e21_V_per_m2": 8.09, "asymmetry": 0.16, "isotope": "17O", "quadrupole_coupling_size_MHz": 5.01, "highest_NQR_line_MHz": 1.5}, "O6": {"Vzz_1e21_V_per_m2": 9.3, "asymmetry": 0.32, "isotope": "17O", "quadrupole_coupling_size_MHz": 5.76, "highest_NQR_line_MHz": 1.69}, "F1": {"Vzz_1e21_V_per_m2": 13.9, "asymmetry": 0.24}, "F2": {"Vzz_1e21_V_per_m2": 14.0, "asymmetry": 0.14}}}, "ground_state": {"method": "r²SCAN", "program": "dft", "energy_above_hull_meV_per_atom": 0, "magnetic_order": "none"}, "notes_on_the_results": {"notes": ["By Löwdin's projections, B2's p orbital along the axis of Vzz holds 0.49 electrons, and the two across it 0.62 each on average; B3's p orbital along the axis of Vzz holds 0.53 electrons, and the two across it 0.59 each on average; B4's p orbital along the axis of Vzz holds 0.49 electrons, and the two across it 0.61 each on average. These counts move charge from anions to cations, so they compare only between sites with like neighbours, and to about 0.03 electron. In our tests an imbalance of under 0.2 electron followed the gradient poorly.", "Where the asymmetry is near 1, Vzz's sign and axis say little."]}, "run_times": {"this_property": ["r²SCAN single point with electric field gradients (52 atoms, 72 k-points): 18 s on 16 vCPUs (AMD EPYC).", "r²SCAN single point (52 atoms, 72 k-points): 35 s on 16 vCPUs (AMD EPYC).", "Together these used 14 vCPU-minutes."]}}